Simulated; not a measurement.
{"formula": "RuIn2", "space_group": "P4/mmm", "property": "plasma frequency and Fermi velocity", "method": {"name": "r²SCAN", "program": "The DFT code and BoltzTraP2 26.3.1", "known_error": "In our tests on 28 metals, its plasma frequencies missed the measured ones by 13% in the median and were mostly too high, most of all in the magnets Fe and FeSn, at 1.7 and 2.6 times the measured."}, "notes": ["BoltzTraP2 interpolated the bands from 288 irreducible k-points. The sums over the Fermi surface are at 300 K, without spin–orbit coupling. The plasma frequency is Drude's, unscreened. All electrons are taken to have one mean free path λ, which isn't calculated. Correlations that make electrons heavier are left out."], "values": {"plasma_frequency_eV": 5.9, "rms_fermi_velocity_1e5_m_per_s": 8.22, "resistivity_times_mean_free_path_1e-16_ohm_m2": 11.8, "lowest_plasma_frequency_eV": 5.07, "highest_plasma_frequency_eV": 6.28, "resistivity_times_mean_free_path_along_best_axis_1e-16_ohm_m2": 10.7, "resistivity_times_mean_free_path_along_worst_axis_1e-16_ohm_m2": 14.7}, "structure": {"cell": {"a": 4.554, "c": 3.045}, "sites": [["Ru", "1a", 0, 0, 0], ["In", "2e", 0, 0.5, 0.5]], "relaxed_in": "r²SCAN", "starting_structure": "a calculated one from the Alexandria database"}, "ground_state": {"method": "r²SCAN", "program": "dft", "energy_above_hull_meV_per_atom": 48, "magnetic_order": "none"}, "notes_on_the_results": {"notes": ["The plasma frequency is 6.28 eV in the ab plane and 5.07 along c, with a root mean square of 5.90. On their own k-mesh, these sums have 0.42 states per eV and atom at the Fermi level.", "The resistivity times λ is 10.7 × 10⁻¹⁶ Ω m² in the ab plane and 14.7 along c, with a harmonic mean of 11.8."]}, "run_times": {"this_property": ["r²SCAN single point with band energies, 3 runs (3 atoms, 648 k-points): from 6 s (bands at 120 k-points) to 15 s (bands at 320 k-points) on 4 vCPUs, summing to 28 s.", "BoltzTraP2, band interpolation and Boltzmann transport, 2 runs (3 atoms, 3 bands): 7 s (120 irreducible k-points) and 8 s (288 irreducible k-points) on 4 vCPUs (AMD EPYC).", "Together these used 2.9 vCPU-minutes."]}}